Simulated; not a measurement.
{"formula": "C8H12ClN3O3S", "space_group": "P2_1", "property": "electric field gradients and quadrupole couplings", "method": {"name": "r²SCAN+rVV10", "program": "dft", "known_error": "In our tests on 74 crystals, 83 quadrupole couplings of various elements lay typically 10% from the measured ones, and within 25% four times in five, though small ones can be far off."}, "notes": ["The gradients are for atoms at rest. Vzz is the tensor's principal value of largest size. A coupling is the size of eQVzz/h, for the isotope's tabulated quadrupole moment Q (Stone, IAEA, INDC(NDS)-0833, 2021). A site's number counts its element's sites in the structure's order.", "Our tests had no ²H, and no ¹⁴N in a molecule. Where water or a CH₃, NH₃ or NH₄ group turns, a measured coupling is an average, and can be far smaller.", "The remaining notes are on the crystal's structure and ground state.", "In a crystal of molecules, the gap in r²SCAN+rVV10 was typically 35 to 45% narrower than by G₀W₀ in our tests."], "caution": "Some of these results are doubtful; see the notes after them.", "structure": {"cell": {"a": 5.75, "b": 16.304, "c": 6.215, "beta": 114.63}, "sites": [["C", "2a", 0.0018, 0, 0.0404], ["C", "2a", 0.0436, 0.098, 0.7761], ["C", "2a", 0.1053, 0.5433, 0.1756], ["C", "2a", 0.1254, 0.2515, 0.3178], ["C", "2a", 0.3922, 0.237, 0.5099], ["C", "2a", 0.4062, 0.0706, 0.1437], ["C", "2a", 0.3857, 0.2588, 0.9132], ["C", "2a", 0.4471, 0.1714, 0.8702], ["H", "2a", 0.0259, 0.6334, 0.3859], ["H", "2a", 0.0501, 0.4213, 0.7303], ["H", "2a", 0.0781, 0.1996, 0.1938], ["H", "2a", 0.1237, 0.8119, 0.604], ["H", "2a", 0.126, 0.3074, 0.2204], ["H", "2a", 0.1797, 0.2667, 0.8548], ["H", "2a", 0.3002, 0.5324, 0.2996], ["H", "2a", 0.3109, 0.4335, 1.0091], ["H", "2a", 0.3222, 0.9884, 0.3526], ["H", "2a", 0.3539, 0.6564, 0.0174], ["H", "2a", 0.5099, 0.7764, 0.9025], ["H", "2a", 0.5328, 0.232, 0.4345], ["O", "2a", 0.0595, 0.7556, 0.5884], ["O", "2a", 0.3937, 0.1617, 0.6286], ["O", "2a", 0.373, 0.5815, 0.7171], ["N", "2a", 0.1245, 0.4443, 0.8974], ["N", "2a", 0.2468, 0.0172, 0.1902], ["N", "2a", 0.2918, 0.1111, 0.928], ["S", "2a", 0.4972, 0.818, 0.2653], ["Cl", "2a", 0.3188, 0.9229, 0.6638]], "relaxed_in": "r²SCAN+rVV10", "starting_structure": "a measured one from the Crystallography Open Database"}, "values": {"sites": {"C1": {"Vzz_1e21_V_per_m2": 3.17, "asymmetry": 0.98}, "C2": {"Vzz_1e21_V_per_m2": -4.17, "asymmetry": 0.76}, "C3": {"Vzz_1e21_V_per_m2": -1.28, "asymmetry": 0.63}, "C4": {"Vzz_1e21_V_per_m2": 3.21, "asymmetry": 0.31}, "C5": {"Vzz_1e21_V_per_m2": 3.93, "asymmetry": 0.8}, "C6": {"Vzz_1e21_V_per_m2": -1.99, "asymmetry": 0.96}, "C7": {"Vzz_1e21_V_per_m2": 2.26, "asymmetry": 0.65}, "C8": {"Vzz_1e21_V_per_m2": -3.95, "asymmetry": 0.7}, "H1": {"Vzz_1e21_V_per_m2": 2.65, "asymmetry": 0.06, "isotope": "2H", "quadrupole_coupling_size_MHz": 0.183, "highest_NQR_line_MHz": 0.14}, "H2": {"Vzz_1e21_V_per_m2": 3.38, "asymmetry": 0.17, "isotope": "2H", "quadrupole_coupling_size_MHz": 0.233, "highest_NQR_line_MHz": 0.185}, "H3": {"Vzz_1e21_V_per_m2": 2.65, "asymmetry": 0.07, "isotope": "2H", "quadrupole_coupling_size_MHz": 0.183, "highest_NQR_line_MHz": 0.14}, "H4": {"Vzz_1e21_V_per_m2": 3.46, "asymmetry": 0.16, "isotope": "2H", "quadrupole_coupling_size_MHz": 0.239, "highest_NQR_line_MHz": 0.189}, "H5": {"Vzz_1e21_V_per_m2": 2.64, "asymmetry": 0.08, "isotope": "2H", "quadrupole_coupling_size_MHz": 0.183, "highest_NQR_line_MHz": 0.14}, "H6": {"Vzz_1e21_V_per_m2": 2.68, "asymmetry": 0.05, "isotope": "2H", "quadrupole_coupling_size_MHz": 0.185, "highest_NQR_line_MHz": 0.141}, "H7": {"Vzz_1e21_V_per_m2": 2.91, "asymmetry": 0.08, "isotope": "2H", "quadrupole_coupling_size_MHz": 0.201, "highest_NQR_line_MHz": 0.155}, "H8": {"Vzz_1e21_V_per_m2": 3.12, "asymmetry": 0.18, "isotope": "2H", "quadrupole_coupling_size_MHz": 0.216, "highest_NQR_line_MHz": 0.172}, "H9": {"Vzz_1e21_V_per_m2": 2.83, "asymmetry": 0.21, "isotope": "2H", "quadrupole_coupling_size_MHz": 0.195, "highest_NQR_line_MHz": 0.157}, "H10": {"Vzz_1e21_V_per_m2": 2.58, "asymmetry": 0.03, "isotope": "2H", "quadrupole_coupling_size_MHz": 0.178, "highest_NQR_line_MHz": 0.135}, "H11": {"Vzz_1e21_V_per_m2": 2.76, "asymmetry": 0.02, "isotope": "2H", "quadrupole_coupling_size_MHz": 0.191, "highest_NQR_line_MHz": 0.144}, "H12": {"Vzz_1e21_V_per_m2": 2.58, "asymmetry": 0.04, "isotope": "2H", "quadrupole_coupling_size_MHz": 0.178, "highest_NQR_line_MHz": 0.136}, "O1": {"Vzz_1e21_V_per_m2": 16.3, "asymmetry": 0.97, "isotope": "17O", "quadrupole_coupling_size_MHz": 10.1, "highest_NQR_line_MHz": 2.68}, "O2": {"Vzz_1e21_V_per_m2": -19.4, "asymmetry": 0.95, "isotope": "17O", "quadrupole_coupling_size_MHz": 12.0, "highest_NQR_line_MHz": 3.21}, "O3": {"Vzz_1e21_V_per_m2": -13.8, "asymmetry": 0.39, "isotope": "17O", "quadrupole_coupling_size_MHz": 8.53, "highest_NQR_line_MHz": 2.49}, "N1": {"Vzz_1e21_V_per_m2": -6.49, "asymmetry": 0.38, "isotope": "14N", "quadrupole_coupling_size_MHz": 3.21, "highest_NQR_line_MHz": 2.71}, "N2": {"Vzz_1e21_V_per_m2": -6.37, "asymmetry": 0.46, "isotope": "14N", "quadrupole_coupling_size_MHz": 3.15, "highest_NQR_line_MHz": 2.73}, "N3": {"Vzz_1e21_V_per_m2": -6.86, "asymmetry": 0.06, "isotope": "14N", "quadrupole_coupling_size_MHz": 3.39, "highest_NQR_line_MHz": 2.59}, "S": {"Vzz_1e21_V_per_m2": -26.7, "asymmetry": 0.6, "isotope": "33S", "quadrupole_coupling_size_MHz": 44.8, "highest_NQR_line_MHz": 23.7}, "Cl": {"Vzz_1e21_V_per_m2": -3.55, "asymmetry": 0.27, "Vzz_axis": "at 77° to the line to its nearest atom, an H", "isotope": "35Cl", "quadrupole_coupling_size_MHz": 7.01, "highest_NQR_line_MHz": 3.55}}}, "ground_state": {"method": "r²SCAN+rVV10", "program": "dft", "energy_above_hull_meV_per_atom": 207, "magnetic_order": "none"}, "notes_on_the_results": {"notes": ["By Löwdin's projections, Cl's p orbital along the axis of Vzz holds 1.95 electrons, and the two across it 1.87 each on average. These counts move charge from anions to cations, so they compare only between sites with like neighbours, and to about 0.03 electron. In our tests an imbalance of under 0.2 electron followed the gradient poorly.", "Where the asymmetry is near 1, Vzz's sign and axis say little.", "The remaining notes are on the crystal's structure and ground state.", "Its volume ends 7% smaller than in the measured structure from which it began. The calculation leaves out thermal and zero-point expansion."]}, "run_times": {"this_property": ["r²SCAN+rVV10 single point with electric field gradients (56 atoms, 84 k-points): 36 s on 16 vCPUs (Intel Xeon).", "r²SCAN+rVV10 single point (56 atoms, 84 k-points): 43 s on 16 vCPUs (AMD EPYC).", "Together these used 21 vCPU-minutes."]}}